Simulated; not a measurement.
{"formula": "K2PtCl6", "space_group": "Fm-3m", "property": "electric field gradients and quadrupole couplings", "method": {"name": "r²SCAN+rVV10", "program": "dft", "known_error": "In our tests on 74 crystals, 83 quadrupole couplings of various elements lay typically 10% from the measured ones, and within 25% four times in five, though small ones can be far off."}, "notes": ["The gradients are for atoms at rest. Vzz is the tensor's principal value of largest size. A coupling is the size of eQVzz/h, for the isotope's tabulated quadrupole moment Q (Stone, IAEA, INDC(NDS)-0833, 2021).", "Spin–orbit coupling is left out, which can move the gradients at and beside Pt. In our tests it moved some heavy elements' by next to nothing, and Bi's in Bi₂Se₃ by over half.", "The remaining notes are on the crystal's structure and ground state.", "In our tests on compounds of Rh, Ir, Pd, Pt or Au with oxygen or a halogen, the gap in r²SCAN+rVV10 was typically 30 to 50% narrower than HSE06's, which may itself be too wide.", "With spin–orbit coupling a gap in r²SCAN+rVV10 is usually too narrow, so it needn't be nearer the real one than the gap without."], "values": {"sites": {"K": {"Vzz_1e21_V_per_m2": 0.0}, "Pt": {"Vzz_1e21_V_per_m2": 0.0}, "Cl": {"Vzz_1e21_V_per_m2": 26.5, "asymmetry": 0.0, "Vzz_axis": "along ⟨100⟩ (towards a neighbouring Pt)", "isotope": "35Cl", "quadrupole_coupling_size_MHz": 52.3, "highest_NQR_line_MHz": 26.1}}}, "structure": {"cell": {"a": 9.661}, "sites": [["K", "8c", 0.25, 0.25, 0.25], ["Pt", "4a", 0, 0, 0], ["Cl", "24e", 0.2407, 0, 0]], "relaxed_in": "r²SCAN+rVV10", "starting_structure": "a measured one from the Crystallography Open Database"}, "ground_state": {"method": "r²SCAN+rVV10", "program": "dft", "energy_above_hull_meV_per_atom": 0, "magnetic_order": "none"}, "notes_on_the_results": {"notes": ["Among the atoms of Cl, Vzz lies along 3 different directions.", "By Löwdin's projections, Cl's p orbital along the axis of Vzz holds 1.52 electrons, and the two across it 1.96 each on average. These counts move charge from anions to cations, so they compare only between sites with like neighbours, and to about 0.03 electron. In our tests such counts followed large changes of a gradient, but not always those of about 10%.", "The remaining notes are on the crystal's structure and ground state.", "An estimate puts this formula's other structure higher. It rests on a stored DFT result in the DFT code's r²SCAN, shifted by a fit to the scale of the DFT code's r²SCAN+rVV10. Only the shift depends on a structure that a learned potential relaxed."]}, "run_times": {"this_property": ["r²SCAN+rVV10 single point with electric field gradients (9 atoms, 6×6×6 k-mesh): 7 s on 4 vCPUs (AMD EPYC).", "r²SCAN+rVV10 single point (9 atoms, 6×6×6 k-mesh): 9 s on 4 vCPUs (AMD EPYC).", "Together these used 64 vCPU-seconds."]}}